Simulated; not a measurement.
{"formula": "YHf2Ga4", "space_group": "I4/mmm", "property": "electric field gradients and quadrupole couplings", "method": {"name": "r²SCAN", "program": "dft", "known_error": "In our tests on 74 crystals, 83 quadrupole couplings of various elements lay typically 10% from the measured ones, and within 25% four times in five, though small ones can be far off."}, "notes": ["The gradients are for atoms at rest. Vzz is the tensor's principal value of largest size. A coupling is the size of eQVzz/h, for the isotope's tabulated quadrupole moment Q (Stone, IAEA, INDC(NDS)-0833, 2021).", "Spin–orbit coupling is left out, which can move the gradients at and beside Hf. In our tests it moved some heavy elements' by next to nothing, and Bi's in Bi₂Se₃ by over half."], "caution": "Some of these results are doubtful; see the notes after them.", "values": {"sites": {"Y": {"Vzz_1e21_V_per_m2": 9.33, "asymmetry": 0.0}, "Hf": {"Vzz_1e21_V_per_m2": -15.0, "asymmetry": 0.0, "isotope": "177Hf", "quadrupole_coupling_size_MHz": 1219, "highest_NQR_line_MHz": 261}, "Ga": {"Vzz_1e21_V_per_m2": -6.77, "asymmetry": 0.45, "Vzz_axis": "at right angles to c", "isotope": "69Ga", "quadrupole_coupling_size_MHz": 28.0, "highest_NQR_line_MHz": 14.5}}}, "structure": {"cell": {"a": 6.815, "c": 5.838}, "sites": [["Y", "2a", 0, 0, 0], ["Hf", "4d", 0, 0.5, 0.25], ["Ga", "8h", 0.3067, 0.3067, 0]], "relaxed_in": "r²SCAN", "starting_structure": "a calculated one from the Alexandria database"}, "ground_state": {"method": "r²SCAN", "program": "dft", "energy_above_hull_meV_per_atom": 116, "magnetic_order": "none"}, "notes_on_the_results": {"notes": ["By Löwdin's projections, Ga's p orbital along the axis of Vzz holds 0.86 electrons, and the two across it 0.74 each on average. These counts move charge from anions to cations, so they compare only between sites with like neighbours, and to about 0.03 electron. In our tests an imbalance of under 0.2 electron followed the gradient poorly.", "At Y and Hf, a coarser mesh of k-points may change the gradient by up to a quarter, or by 0.04 × 10²¹ V/m² where it is small."]}, "run_times": {"this_property": ["r²SCAN single point with electric field gradients (7 atoms, 2,916 k-points): 9 s on 16 vCPUs (AMD EPYC).", "r²SCAN single point with electric field gradients (7 atoms, 1,372 k-points): 37 s on 4 vCPUs (Intel Xeon).", "r²SCAN single point (7 atoms, 9×9×9 k-mesh): 25 s on 4 vCPUs (Intel Xeon).", "Together these used 6.5 vCPU-minutes."]}}